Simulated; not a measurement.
{"formula": "MoB2", "space_group": "R-3m", "property": "surface energy and work function", "of": {"face": "(1 0 -1 4)", "termination": "MoB2, with MoB2 at 0.93 Å beneath it as cut"}, "method": {"name": "r²SCAN on a slab", "program": "dft", "known_error": "In our r²SCAN tests, work functions were 0.2 eV too low on average and up to 0.7 (37 faces of 16 crystals), and five elements' mean surface energies within 21% of measurement; compounds' are untested."}, "notes": ["The surface stress is rough: in our test on one face of a metal, it went from 0.8 to 1.9 N/m with the mesh and the thickness.", "The slab is bare and stoichiometric. A learned potential (PET-OMat) chose its cut and starting positions, from which r²SCAN relaxed it. A reconstruction may have been missed, and no other thickness was tried."], "values": {"surface_energy_J_per_m2": 2.4, "work_function_eV": 4.76, "tensile_surface_stress_averaged_over_directions_N_per_m": 2.0, "outer_atoms_move_out_from_slab_middle_A": {"B": {"least": -0.26, "greatest": 0.02}, "Mo": -0.16}}, "structure": {"cell": {"a": 3.014, "c": 20.861}, "sites": [["Mo", "6c", 0, 0, 0.0755], ["B", "6c", 0, 0, 0.1816], ["B", "6c", 0, 0, 0.3322]], "relaxed_in": "r²SCAN", "starting_structure": "a calculated one from the Materials Project", "slab": {"atoms": 30, "thickness_A": 11.7, "surface_cell": {"a": 3.01, "b": 7.78, "gamma": 90.0}}}, "ground_state": {"method": "r²SCAN", "program": "dft", "energy_above_hull_meV_per_atom": 0, "magnetic_order": "none"}, "notes_on_the_results": {"notes": ["The cut breaks 34.1 Mo–B (2.33 to 2.36 Å), 21.3 Mo–Mo (3.01 to 3.15 Å) and 8.5 B–B (1.74 to 1.85 Å) bonds per nm², for the two new faces together."]}, "run_times": {"this_property": ["The learned potential PET-OMat, first guess at the structure, which DFT may not use (6 atoms): 13 s on 4 vCPUs (AMD EPYC).", "The learned potential PET-OMat, screening and relaxations of candidate slabs, 3 runs (at most 112 atoms): from 30 s (1 face) to 4.5 min (12 faces) on 16 vCPUs (AMD EPYC), summing to 5.6 min.", "r²SCAN relaxation in a fixed cell, 3 runs (cell with vacuum): from 12 s (12 atoms, 144 k-points, 4 steps) to 59 s (30 atoms, 72 k-points, 5 steps) on 16 vCPUs, summing to 1.9 min.", "r²SCAN single point, 2 runs (30 atoms, cell with vacuum): 27 s (126 k-points) and 41 s (144 k-points) on 16 vCPUs (Intel Xeon).", "r²SCAN single point, 4 runs: from 12 s (12 atoms, 324 k-points, cell with vacuum) to 56 s (6 atoms, 3,528 k-points) on 4 vCPUs, summing to 2.2 min.", "Together these used 2.5 vCPU-hours.", "These runs were for 3 cuts of its faces together."]}}